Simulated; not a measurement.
{"formula": "HfZrO4", "space_group": "P-4m2", "property": "point defect", "of": {"defect": "interstitial Hf"}, "method": {"name": "r²SCAN supercell at one k-point, searched from several starting structures in PBEsol, corrected for its size, and set against HSE06's band edges", "program": "VASP 6.6.1, with our DFT code for the band edges and the permittivity, and pydefect 0.10.1 for the correction", "known_error": "This sort of defect wasn't checked systematically, but donors' levels deeper than 0.1 eV were 0.4 eV from measured ones on average, and anion vacancies' 0.6 eV; formation energies were 0.5 eV off for Schottky and Frenkel pairs, nearly all in halides, and a like calculation of neutral oxygen vacancies was 0.8 eV off."}, "notes": ["Charges from +4 to 0 were calculated, in a supercell of 60 atoms whose images lie 9.6 Å apart. There, at one mean-value k-point, away from Γ, VASP relaxed 26 defect structures with PBEsol, and then, with r²SCAN, the best at each charge that the defect held. A relaxation stops, often at its first step in the second functional, once it is predicted to gain under 4 meV more in the first or 8 meV in the second, and that gain is counted. One that runs out of steps may have up to 50 meV left. The size correction (after Kumagai and Oba) uses a static permittivity of 17 to 104 by axis.", "The remaining notes are on the crystal's structure and ground state.", "The gap in r²SCAN is typically 20 to 30% too narrow, by our tests."], "structure": {"cell": {"a": 3.589, "c": 5.215}, "sites": [["Hf", "1a", 0, 0, 0], ["Zr", "1c", 0.5, 0.5, 0.5], ["O", "2g", 0, 0.5, 0.1951], ["O", "2g", 0, 0.5, 0.6979]], "relaxed_in": "r²SCAN", "starting_structure": "an ordered model of a disordered alloy, made by putting other elements into a structure from the Materials Project or the Crystallography Open Database and relaxing it with the learned potential PET-OMat"}, "values": {"host_band_gap_eV": 5.96, "stable_charges": [4, 2, 1, 0], "further_charges_may_be_stable": true, "transition_levels": [{"charges": "+4/+2", "above_valence_band_eV": 3.5, "below_conduction_band_eV": 2.46}, {"charges": "+2/+1", "above_valence_band_eV": 4.28, "below_conduction_band_eV": 1.68}, {"charges": "+1/0", "above_valence_band_eV": 4.43, "below_conduction_band_eV": 1.53}], "formation_energy_with_fermi_level_at_valence_band_top_eV": {"+4": -11.89, "+3": -8.37, "+2": -4.89, "+1": -0.62, "0": 3.81}, "formation_energy_with_fermi_level_in_mid_gap_eV": 0.02, "growth_for_these_energies": {"favours_the_defect": "most", "chemical_potentials_from_elements_at_0_K_eV": {"Hf": -0.57}, "in_equilibrium_with": ["the phases into which the crystal would decompose, in its place", "solid HfO₂ from the Materials Project", "solid ZrO (structure by analogy)"]}, "opposite_growth": {"chemical_potentials_from_elements_at_0_K_eV": {"Hf": -9.21}, "in_equilibrium_with": ["the phases into which the crystal would decompose, in its place", "O₂ gas at 1000 K and 1 bar", "solid ZrO₂ from the Materials Project"], "adds_to_formation_energy_eV": 8.63}, "unpaired_electrons": {"+4": 0, "+2": 0, "+1": 1, "0": 0}}, "ground_state": {"method": "r²SCAN", "program": "our DFT code", "energy_above_hull_meV_per_atom": 38, "magnetic_order": "none"}, "notes_on_the_results": {"notes": ["Aligned by the mean electrostatic potential, HSE06's valence-band top lies 0.69 eV below r²SCAN's, and its conduction-band bottom 0.43 eV above r²SCAN's, whose gap is 4.84 eV with the supercell's settings. These values leave out spin–orbit coupling, which hardly changes the ground state's gap. Unless it is said below, a deep level stays put while those edges move, so its depth changes by that edge's shift.", "The level (+4/+2) takes more than one electron at once, but there the charge +3 lies 0.02 eV higher, so near that a negative U isn't shown.", "At a charge of +4, it has 8 O at 2.05 to 2.31 Å. At a charge of +2, it has 6 O at 2.00 to 2.25 Å, and one Zr atom has moved 2.5 Å away from it. At a charge of +1, with one unpaired electron and 48% of the atoms' spin on one Zr, it has 6 O at 2.01 to 2.26 Å, and one Zr atom has moved 2.5 Å away from it. At a charge of 0, it has 6 O at 2.02 to 2.27 Å, and one Zr atom has moved 2.5 Å away from it.", "These energies put the crystal 38 meV per atom above its competing phases of other formulas, so it is taken as level with them, which narrows the chemical potentials' range or fixes them. From its element at 0 K, whatever else that would form, it costs 0.57 eV less.", "At a charge of +2 the defect can capture a hole from the valence-band top, which frees 3.48 eV. Its luminescence isn't settled, since the defect has no clear centre, which the size correction needs for a change of charge with the atoms held, so these numbers are only for information. The atoms then move, and give 0.50 eV to phonons, so the emission peaks at 2.98 eV. Of that relaxation, 0.16 eV is the correction for the cell's size, mostly for the ions' polarisation beyond it. The motion and its forces are only those within the cell. By the forces that set off that motion, the phonons' mean energy is 64 meV, and so the Huang–Rhys factor is 7.7. That makes the band 0.42 eV wide at half its height in the cold, and 0.46 eV at 300 K. The two states' parabolas cross 4.5 eV up, which is the classical barrier to capture without light. Any error in HSE06's gap passes into these energies. This capture is at the level (+3/+2), 3.48 eV above the valence-band top and 2.48 eV below the conduction-band bottom. That isn't among the levels above, since the state at a charge of +3 misses being stable by 0.02 eV where it comes nearest. In that state, with one unpaired electron and 51% of the atoms' spin on one Zr, it has 6 O at 1.99 to 2.20 Å, and one Zr atom has moved 2.5 Å away from it. Stiff modes rule the phonons' mean energy, so the Huang–Rhys factor is a lower bound. The hole is taken from its band's edge, though by this method it first traps itself in this crystal, by 0.71 eV, which would lower the zero-phonon line by as much. In our tests in GaN, this method's emission peaks were 0.15 to 0.9 eV too low.", "Where Hf has a partly filled d or f shell, its levels are less sure, since r²SCAN misplaces such a shell. No run was made at a negative charge, since the search stops where PBEsol shows no level of the defect's own for more electrons, so such a state isn't ruled out. At charges of +4, +2 and 0, eight of the structures began with this Hf exchanged with a nearby Zr. Low-lying results were relaxed at neighbouring charges too. The promising ones were relaxed with r²SCAN too, and were to count only where they lay over 0.05 eV below the best other structure. In VASP's runs with r²SCAN, those led to a lower structure than the rest of the search did, by 0.19 eV at +3, 0.32 eV at +2, 0.55 eV at +1 and 0.64 eV at 0. At +3, +2, +1 and 0 this Hf has taken the place of one Zr, and lies 0.21 to 0.30 Å from that site. So the defect is there really Hf on Zr's site, with an interstitial Zr 2.75 to 2.83 Å away. At +2 that Zr has 8 O at 2.22 to 2.27 Å. No barrier between the forms was calculated, so a higher one may persist, with other levels. Not every stable charge has that form, and a level between two forms holds only in equilibrium, since the atoms have to change places. At +4 a structure with this Hf on Zr's site and one with it as an ordinary interstitial are about equally low, so which of them the defect takes is uncertain. Once this Hf has the site of one Zr, and that atom lies about 3.9 Å away or more, the two are taken as separate defects, and aren't counted here. Those may together cost less.", "Where this defect's charge is +3 or +2, an atom has left its site, or a carrier lies some way off, so the defect has no clear centre. The size correction's point charge is then put at whichever of several places, among the defect's parts, makes the correction largest. One point charge describes so extended a defect only roughly, so those energies and their levels are less sure.", "O₂ is taken as no richer than at 1000 K and 1 bar, and all else is at 0 K. With the Fermi level less than 2.97 eV above the valence-band top its energy is below zero, so it would form until it had pushed the Fermi level back.", "The size correction reaches 1.9 eV, so the energy at a charge of +4 is less sure. The charge +1 is stable by only 0.07 eV, which is within this method's error, so it may not be stable at all. Each charge's spin was chosen in PBEsol, at a k-point that splits degenerate levels, so a higher one may be the true one. Only its likeliest places were calculated, so a lower one may have been missed. Only the nearest neighbours are listed, so longer bonds may be left out. HSE06 often makes so wide a gap too narrow, by a few tenths of an eV or, in the widest, by over 2 eV, so levels may lie further from one edge or both than is given, and one just inside the true gap may be missed. The edges' error also passes into the formation energies of charged states, and of those with a shallow or localised carrier."]}, "run_times": {"this_property": ["Our DFT code, r²SCAN single point (6 atoms, 150 k-points): 4 s on 4 vCPUs (AMD EPYC).", "Our DFT code, HSE06 single point with band energies (6 atoms, 72 k-points, bands at 2 k-points): 11 s on 16 vCPUs (AMD EPYC).", "Our DFT code, r²SCAN single point with band energies (6 atoms, 256 k-points, bands at 4 k-points): 5 s on 4 vCPUs (AMD EPYC).", "Our DFT code, r²SCAN DFPT Γ-point phonons, permittivity and Born charges with their ground state (6 atoms, 150 k-points, further k-points of its own for the field's response): 18 s on 4 vCPUs (AMD EPYC).", "pydefect, finite-size charge corrections, 31 runs: 2 to 4 s each on 4 vCPUs, summing to 78 s.", "Its runs, timed or not, include those on the perfect crystal, and any on an element, but not those behind its hull of competing phases."]}}